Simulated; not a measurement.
{"formula": "V5S4", "space_group": "I4/m", "property": "electron–phonon coupling and superconductivity", "method": {"name": "An attempt at harmonic phonons and their coupling to the electrons by linear response in r²SCAN, without spin–orbit coupling, and then at the isotropic Eliashberg equations, with an assumed μ* of 0.13, the conventional value (arXiv:cond-mat/9604124), which we take at the phonons' root mean square energy", "program": "dft", "known_error": "In our tests on 39 superconductors it gave 0.3 to 5.5 times the measured transition temperature, and typically 1.3 times, on 20 its λ was typically 1.5 times the value inferred from experiment, and a few metals that hardly superconduct, or don't, got transitions of up to 12 K."}, "notes": ["Spin fluctuations are left out, and if they are strong here they would lower the transition, or remove it.", "In our test, V and two compounds of Ni got three to five times their measured transitions, and other crystals that are rich in V, Cr or Ni may too.", "The remaining notes are on the crystal's structure and ground state.", "r²SCAN can give a metal moments that are too large, or that the real one lacks, and can choose the wrong order."], "caution": "Some of these results are doubtful; see the notes after them.", "structure": {"cell": {"a": 9.061, "c": 3.248}, "sites": [["V", "2a", 0, 0, 0], ["V", "8h", 0.3017, 0.3799, 0], ["S", "8h", 0.0641, 0.2697, 0]], "relaxed_in": "r²SCAN", "starting_structure": "a measured one from the Crystallography Open Database"}, "values": {"electron_phonon_coupling_lambda": null, "superconducting_temperature_K": null}, "ground_state": {"method": "r²SCAN", "program": "dft", "energy_above_hull_meV_per_atom": 96, "magnetic_order": "antiferromagnetic"}, "notes_on_the_results": {"notes": ["No value is given. The ground state has moments, which a run in PBEsol didn't keep, and this calculation is of the crystal without them.", "The run's numbers follow all the same. They may be far off.", "The DFT code relaxed the crystal again in r²SCAN, where its volume is 5.3% smaller. Linear response gave its harmonic phonons and their coupling to the electrons, on a mesh that stands for a supercell 16 Å wide. The electrons' smearing of 0.4 eV, with which the phonons were calculated, can hide a weak charge-density wave. For the sums over the Fermi surface, the phonons and their coupling were interpolated onto a much denser mesh.", "Coupling: λ = 0.46, with 0.61 states per eV per atom at r²SCAN's Fermi level. The phonons that couple have a logarithmic mean of 28.3 meV and a root mean square of 32.6 meV, so λ⟨ω²⟩ = 492 meV². That product goes inversely as the mass of the atoms that move, so it weighs light atoms most, and compares the strength of scattering only between crystals of like masses. The highest phonon is 53.4 meV.", "Phonons under 30.0 meV give half of λ. By wavevector, the 43% of the zone that couples most strongly gives half. The three lowest of the 27 branches give 23%. By the atoms that move, V gives 0.28 and S gives 0.18.", "Transition: the isotropic Eliashberg equations give 1.4 K with an assumed repulsion of μ* = 0.13 at the phonons' root mean square energy, 2.7 K with 0.10 and 0.64 K with 0.16. McMillan's formula gives 1.6 K, and Allen and Dynes's 1.7 K.", "The anisotropic equations, which let the gap vary over the Fermi surface as it can in a clean crystal, and follow the density of states away from the Fermi level, give 1.9 K. At a quarter of that temperature, the middle 90% of the states at the Fermi level have gaps of 0.18 to 0.41 meV, a spread of 89% of their mean.", "The coupling makes the electrons 1 + λ = 1.46 times as heavy, and with that their heat capacity over the temperature is γ = 18.82 mJ/(mol K²) per formula unit. The bands alone give a plasma energy of E = 2.8 eV and a Fermi speed of v = 0.26 × 10⁶ m/s, in the mean over directions. Without defects, the London penetration depth is then ħc√(1 + λ)/E = 86 nm. Mitrović's fit gives a superconducting gap of Δ = 0.216 meV for the isotropic transition, and so a coherence length of ħv/(πΔ(1 + λ)) = 174 nm.", "With an eighth of the points on the mesh for the Fermi surface, λ comes out 3% higher, and the transition 0.3 K higher. The full mesh's density of states is within 3% of the converged one. The phonons' own mesh wasn't refined."]}, "run_times": {"this_property": ["r²SCAN single point, 2 runs (9 atoms): 6 s (81 k-points) and 16 s (768 k-points) on 4 vCPUs (AMD EPYC).", "r²SCAN relaxation (9 atoms, 324 k-points, 7 steps): 10 s on 16 vCPUs (AMD EPYC).", "r²SCAN DFPT electron–phonon coupling with its ground state, Boltzmann resistivity and Eliashberg equations (9 atoms, 192 k-points, 24-point q-mesh, 5,184-point fine k- and q-mesh): 4.6 h on 60 vCPUs (Intel Xeon).", "Together these used 277 vCPU-hours."]}}